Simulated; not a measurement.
{"formula": "Ca2PaN3", "space_group": "Immm", "property": "effective masses", "method": {"name": "r²SCAN without spin–orbit coupling or phonons, as the bare bands' conductivity masses, averaged over each edge's carriers at 300 K", "program": "The DFT code and BoltzTraP2 26.3.1", "known_error": "We have no test on f bands, whose masses depend strongly on the functional."}, "notes": ["A carrier's mass is the harmonic mean over directions.", "The distance to the next band is the least at one k-point, among the states within 0.1 eV of the edge.", "Values are capped at 50 mₑ. A heavier mass is only rough, and the interpolation's noise can make it far too light.", "In reality an actinide's 5f bands are much changed by spin–orbit coupling and by correlation, which are left out, so the figures for any edge that is made of them are only a rough guide.", "Coordinates of k are in the reciprocal axes of the conventional cell.", "The remaining notes are on the crystal's structure and ground state.", "Few compounds of Pa have been made, so a missing competing phase is likelier than usual.", "The gap in r²SCAN is typically 20 to 30% too narrow, by our tests.", "With spin–orbit coupling a gap in r²SCAN is usually too narrow, so it needn't be nearer the real one than the gap without."], "caution": "Some of these results are doubtful; see the notes after them.", "structure": {"cell": {"a": 3.553, "b": 4.854, "c": 10.566}, "sites": [["Ca", "4i", 0, 0, 0.3335], ["Pa", "2a", 0, 0, 0], ["N", "2d", 0.5, 0, 0.5], ["N", "4j", 0.5, 0, 0.1396]], "relaxed_in": "r²SCAN", "starting_structure": "a calculated one from the Open Quantum Materials Database"}, "values": {"electron_mass_mₑ": 0.89, "electron_masses_by_direction_mₑ": {"along b": 0.63, "along a": 0.84, "along c": 1.7}, "electron_density_of_states_mass_mₑ": 1.5, "effective_density_of_conduction_states_at_300_K_per_cm3": 4.7e+19, "conduction_bottom_at": "zone-boundary point k = (0.5, 0, 0.5)", "distance_to_the_next_conduction_band_eV": 0.49, "hole_mass_mₑ": 0.76, "hole_masses_by_direction_mₑ": {"along b": 0.26, "along a": 12, "along c": "over 50"}, "hole_density_of_states_mass_mₑ": 4.6, "effective_density_of_valence_states_at_300_K_per_cm3": 2.5e+20, "valence_top_at": "zone-boundary point k = (0, 0, 1)", "distance_to_the_next_valence_band_eV": 0.18}, "ground_state": {"method": "r²SCAN", "program": "dft", "energy_above_hull_meV_per_atom": 20, "magnetic_order": "none"}, "notes_on_the_results": {"notes": ["Holes, whose edge lies at the zone-boundary point k = (0, 0, 1): 0.26 mₑ along b, 12.5 along a and 210 along c, with a harmonic mean of 0.76. Their density-of-states mass, with all bands and valleys, is 4.57 mₑ. At the edge's own wavevector, the next band lies 0.24 eV lower. Among the states within 0.1 eV of the edge, that vertical distance falls to about 0.18 eV.", "HSE06 puts the valence top at zone-boundary point k = (0.5, 0, 0.5), so the holes' masses may differ from these.", "The remaining notes are on the crystal's structure and ground state.", "The crystal lies 20 meV per atom above another structure of this formula, one built by analogy with a form of Sr₂PaN₃, in space group Fddd."]}, "run_times": {"this_property": ["r²SCAN single point with band energies, 5 runs (6 atoms, 120 k-points): from 7 s (bands at 103 k-points) to 10 s (bands at 320 k-points) on 4 vCPUs (AMD EPYC), summing to 42 s.", "BoltzTraP2, band interpolation and Boltzmann transport (6 atoms, 5 bands, 601 irreducible k-points): 8 s on 4 vCPUs (Intel Xeon).", "Together these used 3.3 vCPU-minutes."]}}